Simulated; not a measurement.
{"formula": "NbFeGe", "space_group": "Amm2", "property": "surface energy and work function", "of": {"face": "(0 1 1)", "terminations": ["NbFeGe, with Fe at 1.41 Å beneath it as cut", "Fe, with Ge at 0.46 Å beneath it as cut"]}, "method": {"name": "r²SCAN on a slab", "program": "dft", "known_error": "In our r²SCAN tests on four faces of Fe and Ni, work functions were 0.25 to 1.0 eV too low, and Fe's mean surface energy matched measurement; other magnets' are untested."}, "notes": ["The slab was started in the crystal's magnetic order, and no other was tried at the face.", "The surface stress is rough: in our test on one face of a metal, it went from 0.8 to 1.9 N/m with the mesh and the thickness.", "The moments are sizes, for each element's outermost atoms, however deep those lie. Each is within a sphere whose radius is about 0.4 of its atom's shortest bond, so a change in that bond at the face changes the value by that alone.", "The cut breaks 17.2 Nb–Fe (2.93 to 2.97 Å), 12.9 Fe–Ge (2.43 to 2.49 Å), 12.9 Nb–Ge (2.67 Å), 8.6 Fe–Fe (2.85 to 2.92 Å) and 8.6 Nb–Nb (3.43 to 3.44 Å) bonds per nm², for the two new faces together.", "The slab's two sides differ, so its energy and stress are their means, and any pair of numbers is in the order of the terminations.", "The slab is bare and stoichiometric. A learned potential (PET-OMat) chose its cut and starting positions, from which r²SCAN relaxed it, with its middle held. A reconstruction may have been missed, and no other thickness was tried.", "The remaining notes are on the crystal's structure and ground state.", "r²SCAN puts the magnetic metals Cr, Fe and Co too low in energy beside many of their compounds, so one that has been made can seem unstable, most of all where that element is among its competing phases.", "r²SCAN can give a metal moments that are too large, or that the real one lacks, and can choose the wrong order."], "structure": {"cell": {"a": 3.553, "b": 11.305, "c": 6.566}, "sites": [["Nb", "2a", 0, 0, 0], ["Nb", "4d", 0, 0.204, 0.3844], ["Fe", "2b", 0.5, 0, 0.3408], ["Fe", "4e", 0.5, 0.129, 0.714], ["Ge", "2a", 0, 0, 0.5929], ["Ge", "4e", 0.5, 0.1654, 0.0888]], "relaxed_in": "r²SCAN", "starting_structure": "a calculated one from the Materials Project", "slab": {"atoms": 72, "thickness_A": 11.4, "surface_cell": {"a": 7.11, "b": 13.07, "gamma": 90.0}}}, "values": {"mean_surface_energy_J_per_m2": 2.16, "work_function_eV": [4.43, 4.26], "mean_tensile_surface_stress_averaged_over_directions_N_per_m": 2.7, "outer_atoms_move_out_from_slab_middle_A": [{"Fe": -0.06, "Ge": 0.23, "Nb": -0.17}, {"Fe": -0.07}], "moment_within_spheres_of_topmost_atoms_μB": [{"Fe": 2.76}, {"Fe": 2.98}], "their_moment_within_spheres_in_the_crystal_μB": [{"Fe": 2.47}, {"Fe": 2.47}]}, "ground_state": {"method": "r²SCAN", "program": "dft", "energy_above_hull_meV_per_atom": 19, "magnetic_order": "antiferromagnetic"}, "notes_on_the_results": {"notes": ["Another cut of this face gives 2.2 J/m², as the mean of its two sides.", "Another cut of this face gives 2.23 J/m², as the mean of its two sides.", "The remaining notes are on the crystal's structure and ground state.", "The crystal's structure is within 0.1 Å of space group P-62m.", "The crystal's relaxation began in space group Ima2 with 18 atoms in the primitive cell, and ended within 0.03 Å of the higher symmetry of space group Amm2.", "The crystal lies 19 meV per atom above another structure of this formula, one from our own calculations in space group P4/nmm."]}, "run_times": {"this_property": ["The learned potential PET-OMat, first guess at the structure, which DFT may not use (36 atoms): 11 s on 4 vCPUs (Intel Xeon).", "The learned potential PET-OMat, screening and relaxations of candidate slabs, 3 runs (at most 96 atoms): from 2.0 min (1 face) to 3.4 min (5 faces) on 16 vCPUs (AMD EPYC), summing to 8.1 min.", "r²SCAN relaxation in a fixed cell, 3 runs (spin-polarised, cell with vacuum): from 2.4 min (36 atoms, 36 k-points, 5 steps) to 6.7 min (72 atoms, 18 k-points, 7 steps) on 16 vCPUs (AMD EPYC), summing to 16 min.", "r²SCAN relaxation in a fixed cell, 4 runs (72 atoms, 18 k-points, spin-polarised, cell with vacuum): from 10 s (6 steps) to 31 s (12 steps) on one H100 GPU, summing to 80 s.", "r²SCAN single point, 7 runs (spin-polarised): from 10 s (72 atoms, 40 k-points, cell with vacuum) to 20 s (72 atoms, 45 k-points, cell with vacuum) on one H100 GPU, summing to 1.7 min.", "r²SCAN single point, 4 runs (spin-polarised): from 2.8 min (36 atoms, 72 k-points, cell with vacuum) to 4.7 min (72 atoms, 216 k-points) on 16 vCPUs (AMD EPYC), summing to 15 min.", "Together these used 10 vCPU-hours and 3.0 min of an H100.", "These runs were for 7 cuts of its faces together."]}}